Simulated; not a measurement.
{"formula": "LiScSi2O6", "space_group": "C2/c", "property": "dielectric response", "method": {"name": "r²SCAN perturbation theory, at 0 K", "program": "dft", "known_error": "In our tests against measurements, in r²SCAN, electronic permittivities under 5, in transition metals' compounds, were typically 10% off (4 crystals), and static ones under 20 were 4% off (85, mostly measured at room temperature)."}, "notes": ["The indices and the reflectance, at normal incidence, hold well below the gap and above the vibrations, and the polarisability is by Clausius and Mossotti's relation. A single permittivity is a mean over directions, and the single index and the reflectance follow from the mean electronic permittivity. The principal indices are listed lowest first, and the birefringence is their spread.", "Tensors have x along a and y in the plane of a and b, and a Born tensor is that of the atom at its site's listed position, with a row for each direction of the field. An element's sites are numbered in the structure's order.", "The listed frequencies are harmonic, at Γ and transverse, with each degenerate set given once. Stability away from Γ wasn't calculated.", "The remaining notes are on the crystal's structure and ground state.", "The gap in r²SCAN is typically 20 to 30% too narrow, by our tests."], "values": {"static_permittivity": 8.37, "electronic_permittivity": 2.97, "ionic_permittivity": 5.39, "refractive_index": 1.72, "principal_refractive_indices": [1.717, 1.727, 1.73], "birefringence": 0.014, "reflectance_below_the_gap": 0.071, "electronic_polarisability_Å3_per_formula_unit": 10.5, "static_permittivity_tensor": [[8.09, 0, -0.18], [0, 8.91, 0], [-0.18, 0, 8.1]], "electronic_permittivity_tensor": [[2.98, 0, -0.02], [0, 2.98, 0], [-0.02, 0, 2.96]], "born_charges_e": [{"site": "Li", "mean": 1.09, "tensor": [[1.0, 0, -0.02], [0, 1.09, 0], [0.01, 0, 1.19]]}, {"site": "Sc", "mean": 3.67, "tensor": [[3.72, 0, -0.2], [0, 3.69, 0], [-0.22, 0, 3.6]]}, {"site": "Si", "mean": 3.45, "tensor": [[3.44, -0.58, 0.03], [-0.27, 3.4, -0.24], [0.07, -0.04, 3.52]]}, {"site": "O1", "mean": -2.02, "tensor": [[-2.28, 0.33, -0.37], [0.27, -1.62, -0.21], [-0.3, -0.19, -2.17]]}, {"site": "O2", "mean": -1.97, "tensor": [[-1.98, 0.98, 0.11], [0.92, -2.49, 0.01], [0.05, 0.05, -1.43]]}, {"site": "O3", "mean": -1.84, "tensor": [[-1.54, -0.3, 0.33], [-0.26, -1.67, 0.73], [0.28, 0.75, -2.31]]}], "infrared_active_frequencies_cm-1": [89, 170, 213, 259, 274, 285, 291, 302, 327, 360, 378, 392, 405, 413, 446, 456, 504, 548, 566, 631, 775, 853, 870, 999, 1005, 1018, 1075], "permittivity_that_each_adds": [0.07, 0.53, 0.13, 0.15, 0.16, 0.32, 0.31, 0.72, 0.05, 0.15, 0.32, 0.06, 0.15, 0.19, 0.84, 0.25, 0.01, 0.03, 0.08, 0.07, 0.0, 0.04, 0.3, 0.07, 0.16, 0.17, 0.06], "other_optical_frequencies_cm-1": [94, 126, 157, 183, 196, 224, 246, 248, 282, 299, 313, 321, 345, 356, 364, 388, 397, 482, 494, 520, 568, 579, 667, 775, 852, 933, 973, 1016, 1025, 1083], "highest_polar_longitudinal_frequency_cm-1": 1166}, "measured": ["Measured: refractive index 1.716 (spodumene type, at 589 nm, greatest principal value).", "Measured: refractive index 1.702 (spodumene type, at 589 nm, least principal value).", "Measured: refractive index 1.702 (at 589 nm, least principal value, optical measurement)."], "structure": {"cell": {"a": 9.783, "b": 8.986, "c": 5.359, "beta": 110.36}, "sites": [["Li", "4e", 0, 0.2545, 0.25], ["Sc", "4e", 0, 0.6065, 0.25], ["Si", "8f", 0.2002, 0.0866, 0.7225], ["O", "8f", 0.1212, 0.4159, 0.1583], ["O", "8f", 0.1279, 0.2483, 0.6499], ["O", "8f", 0.1455, 0.0102, 0.948]], "relaxed_in": "r²SCAN", "starting_structure": "a measured one from the Crystallography Open Database"}, "ground_state": {"method": "r²SCAN", "program": "dft", "energy_above_hull_meV_per_atom": 0, "magnetic_order": "none"}, "notes_on_the_results": {"notes": ["Of the 5.39 that the ions add to the mean permittivity, 0.84 comes from the vibration at 446 cm⁻¹ (kinetic energy 68% O and 24% Si), 0.72 from that at 302 cm⁻¹ (51% O and 35% Li) and 0.53 from that at 170 cm⁻¹ (69% O and 16% Sc). The polar vibrations' mean frequency, weighted by what each adds and taken over inverse squares, is 313 cm⁻¹. That leaves out those under 170 cm⁻¹, which together add only 0.07.", "The lowest optical vibration's kinetic energy is 87% O, and the highest one's 87% O and 13% Si.", "The structure's symmetry forbids piezoelectricity."]}, "run_times": {"this_property": ["r²SCAN DFPT Γ-point phonons, permittivity and Born charges with their ground state (20 atoms, 45 k-points, further k-points of its own for the field's response): 27 s on 16 vCPUs (AMD EPYC)."]}}